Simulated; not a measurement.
{"formula": "Zn3In", "space_group": "Cmcm", "property": "Bader charges", "method": {"name": "r²SCAN, with Bader's analysis of the density", "program": "our DFT code", "known_error": "In our tests on over 100 crystals, our DFT code's and VASP's mean charges of an element differed by 0.01 e in the median, and by about 0.3 e at most, in perchlorates, where our DFT code's match a calculation with all the electrons."}, "notes": ["Sites are numbered by element in the order of the structure's list, and are given only where an element's atoms differ by 0.05 e or more.", "A Bader charge is not an oxidation state: in a salt it's usually smaller, and in an alloy it also counts how the atoms share the space.", "Our own script averages the atoms' charges, and gives any maximum of the density on a bond between two like atoms of a non-metal or metalloid to those atoms.", "Electrons between the atoms, as in an electride, count as an atom's unless the density has a maximum there."], "caution": "The crystal's structure or ground state is in some doubt; see the notes after the results.", "structure": {"cell": {"a": 5.252, "b": 12.669, "c": 4.238}, "sites": [["Zn", "4c", 0, 0.1169, 0.25], ["Zn", "8g", 0.2404, 0.4289, 0.25], ["In", "4c", 0, 0.7037, 0.25]], "relaxed_in": "r²SCAN", "starting_structure": "a calculated one from the Alexandria database"}, "values": {"mean_charges_e": {"Zn": -0.07, "In": 0.22}, "charges_of_unlike_sites_e": {"Zn1": -0.15, "Zn2": -0.03}, "mean_basin_volumes_Å3": {"Zn": 16.0, "In": 22.5}}, "ground_state": {"method": "r²SCAN", "program": "our DFT code", "energy_above_hull_meV_per_atom": 75, "magnetic_order": "none"}, "notes_on_the_results": {"notes": ["The remaining notes are on the crystal's structure and ground state.", "Started from a learned potential's guess instead, DFT relaxes the crystal into another form, with space group Cmcm and 18.65 Å³ per atom, which is 8 meV per atom lower, and which the energy above the hull doesn't count.", "Learned potentials relaxed some other structures of this formula and put them higher, and DFT didn't calculate them, so one may still be lower."]}, "run_times": {"this_property": ["Our DFT code, r²SCAN single point with Bader charges (8 atoms, 648 k-points): 31 s on 4 vCPUs (AMD EPYC)."]}}